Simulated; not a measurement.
{"formula": "Sr3Te2S", "space_group": "P-3m1", "property": "Seebeck coefficient against doping and temperature", "of": {"carriers": "electrons"}, "method": {"name": "Boltzmann equation at a constant relaxation time, on HSE06's bands with spin–orbit coupling, as our own script fitted them to its levels and r²SCAN's", "program": "The DFT code and BoltzTraP2 26.3.1", "known_error": "In our only tests with gaps over 1 eV in r²SCAN, on three oxides and TiCoSb, whose gaps reach 2.2 eV, it fell short of all 14 measured coefficients, typically by a third. Our checks add no k-points between the lines that a note describes, so a value can occasionally be off by several times what they show, above all where many bands cross near an edge, as in a supercell."}, "notes": ["Each mass is that of one parabolic band with as many electrons and the same conductivity or Seebeck coefficient.", "The values without an axis are for grains of all orientations side by side.", "While one sign of carrier conducts, the coefficient depends on how the relaxation time changes with energy, and not on its length. The second set of values has scattering in proportion to the density of states, which in doped crystals missed measurements by more, nearly always falling short, and sometimes had the wrong sign.", "The highest power factor is sought among the dopings of 10¹⁷ to 10²¹ per cm³ that give the coefficient the carriers' own sign, and leave the Fermi level within 0.5 eV of the gap.", "Doping only moves the Fermi level in the static crystal's bands, which is crude at 10²¹ per cm³. Phonon drag and polarons are left out, and whether the crystal can be so doped or so heated isn't calculated.", "The remaining notes are on the crystal's structure and ground state.", "The gap in r²SCAN+rVV10 is typically 20 to 30% too narrow, by our tests.", "With spin–orbit coupling a gap in r²SCAN+rVV10 is usually too narrow, so it needn't be nearer the real one than the gap without."], "values": {"net_doping_per_cm3": [1e+18, 1e+19, 1e+20, 1e+21], "seebeck_coefficient_microvolt_per_K": {"300 K": [-484, -289, -116, -29], "600 K": [-574, -377, -189, -57], "900 K": [-627, -430, -237, -82]}, "seebeck_coefficient_with_scattering_by_density_of_states_microvolt_per_K": {"300 K": [-439, -246, -84, -15], "600 K": [-528, -331, -148, -32], "900 K": [-579, -382, -192, -50]}, "seebeck_coefficient_by_axis_microvolt_per_K": {"a": {"300 K": [-484, -289, -116, -29], "600 K": [-574, -377, -189, -57], "900 K": [-628, -430, -237, -83]}, "c": {"300 K": [-484, -289, -116, -29], "600 K": [-574, -377, -189, -56], "900 K": [-627, -429, -236, -78]}}, "conductivity_over_relaxation_time_1e18_per_ohm_m_s": {"300 K": [0.076, 0.75, 7.4, 66], "600 K": [0.074, 0.73, 7.3, 66], "900 K": [0.072, 0.71, 7.1, 65]}, "conductivity_over_relaxation_time_by_axis_1e18_per_ohm_m_s": {"a": {"300 K": [0.077, 0.76, 7.5, 67], "600 K": [0.075, 0.74, 7.3, 67], "900 K": [0.072, 0.72, 7.2, 66]}, "c": {"300 K": [0.073, 0.73, 7.2, 64], "600 K": [0.072, 0.72, 7.1, 64], "900 K": [0.07, 0.7, 6.9, 62]}}, "undoped_seebeck_coefficient_microvolt_per_K": {"900 K": -471}, "undoped_seebeck_coefficient_with_scattering_by_density_of_states_microvolt_per_K": {"900 K": -48}, "undoped_seebeck_coefficient_by_axis_microvolt_per_K": {"a": {"900 K": -284}, "c": {"900 K": -1040}}, "undoped_conductivity_over_relaxation_time_1e18_per_ohm_m_s": {"900 K": 1.1e-05}, "undoped_conductivity_over_relaxation_time_by_axis_1e18_per_ohm_m_s": {"a": {"900 K": 1.3e-05}, "c": {"900 K": 8.5e-06}}, "undoped_carriers_of_each_sign_per_cm3": {"900 K": 110000000000000.0}, "fermi_level_above_the_conduction_band_bottom_eV": {"300 K": [-0.08, -0.02, 0.08, 0.37], "600 K": [-0.22, -0.09, 0.05, 0.36], "900 K": [-0.37, -0.19, 0.01, 0.35]}, "conductivity_mass_in_electron_masses": {"300 K": [0.37, 0.37, 0.38, 0.43], "600 K": [0.38, 0.38, 0.39, 0.43], "900 K": [0.39, 0.39, 0.4, 0.44]}, "seebeck_mass_in_electron_masses": {"300 K": [0.93, 0.93, 0.93, 0.96], "600 K": [0.94, 0.94, 0.94, 0.96], "900 K": [0.94, 0.94, 0.94, 0.95]}, "highest_power_factor_over_relaxation_time_1e10_W_per_m_K2_s": {"300 K": 10, "600 K": 28, "900 K": 50}, "doping_at_that_power_factor_per_cm3": {"300 K": 8e+19, "600 K": 2e+20, "900 K": 4e+20}, "seebeck_coefficient_at_that_power_factor_microvolt_per_K": {"300 K": -134, "600 K": -135, "900 K": -138}, "gap_of_these_bands_eV": 2.12}, "structure": {"cell": {"a": 4.55, "c": 11.216}, "sites": [["Sr", "1a", 0, 0, 0], ["Sr", "2d", "1/3", "2/3", 0.3537], ["Te", "2d", "1/3", "2/3", 0.8233], ["S", "1b", 0, 0, 0.5]], "relaxed_in": "r²SCAN+rVV10", "starting_structure": "a calculated one from the Open Quantum Materials Database"}, "ground_state": {"method": "r²SCAN+rVV10", "program": "dft", "energy_above_hull_meV_per_atom": 37, "magnetic_order": "none"}, "notes_on_the_results": {"notes": ["The bands are r²SCAN's, corrected by a fit to HSE06's own levels at 43 k-points. Near the edges the fit misses a point that is left out of it by about 1 meV, on average.", "The bands have a gap of 2.12 eV, against a gap of 1.79 eV in r²SCAN with spin–orbit coupling.", "Within 0.3 eV of their bottom, the conduction bands have minima at M (3 valleys). Valleys with a barrier of under 15 meV between them count as one. Where two bands cross, the interpolation can make the crossing look like a valley.", "The sums count the calculated bands' states within 1.2 eV of the band edges, with BoltzTraP2's limit on the Fermi function's argument (fd._FD_XMAX) set to 60. For the second set, our script finds the mean squared velocity at each energy in bins of 0.005 meV, on up to eight randomly shifted k-meshes.", "BoltzTraP2 interpolated the bands from 481 k-points that symmetry leaves distinct, and misses further points near the edges by about 1 meV. The crystal's lattice planes lie up to 11.2 Å apart, so each k-point near a band edge was put on a line of 12 across the zone, at right angles to those planes. As a check, the sums were repeated with lines of half as many, and with a Fourier series that is smoother from one line to the next, each time with other random shifts. That changes the given tables of Seebeck coefficients and conductivities by 2% or less, with a coefficient's size taken as at least 86 μV/K and at most 500.", "The undoped values hang on the gap, and the coefficient above all on the assumption that electrons and holes have the same relaxation time. At 900 K they hold only for a perfect crystal, since a real one's defects can outnumber so few carriers. At 300 and 600 K so few carriers cross the gap that they aren't given."]}, "run_times": {"this_property": ["r²SCAN single point, 2 runs (6 atoms): 7 s (50 k-points) and 9 s (243 k-points) on 4 vCPUs (AMD EPYC).", "r²SCAN single point with band energies, 2 runs (6 atoms, 50 k-points): 8 s (bands at 20 k-points) and 10 s (bands at 52 k-points) on 4 vCPUs (AMD EPYC).", "r²SCAN+SOC single point with band energies, 3 runs (6 atoms, 50 k-points): from 14 s (bands at 31 k-points) to 34 s (bands at 110 k-points) on 16 vCPUs (Intel Xeon), summing to 67 s.", "r²SCAN+SOC single point with band energies, 2 runs (6 atoms, 50 k-points): 11 s (bands at 8 k-points) and 17 s (bands at 7 k-points) on 4 vCPUs (Intel Xeon).", "Gaussian-process model of a hybrid's correction to the bands, 3 runs: 1 s each on 4 vCPUs (AMD EPYC), summing to 3 s.", "HSE06+SOC single point with band energies, 2 runs (6 atoms, 36 k-points, light settings): 98 s (bands at 20 k-points) and 2.0 min (bands at 16 k-points) on 16 vCPUs (Intel Xeon).", "r²SCAN+SOC single point with band energies, 2 runs (6 atoms, 50 k-points, bands at 145 k-points): 22 to 30 s each on 16 vCPUs (Intel Xeon).", "BoltzTraP2, band interpolation and Boltzmann transport, 3 runs (6 atoms, 7 bands): from 9 s to 12 s (both of those: 481 irreducible k-points) on 4 vCPUs (AMD EPYC), summing to 31 s.", "BoltzTraP2, band interpolation and search for valleys (6 atoms, 7 bands, 197 irreducible k-points): 3 s on 4 vCPUs (AMD EPYC).", "Together these used 96 vCPU-minutes."]}}